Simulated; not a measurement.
{"formula": "Sc4GeSe3", "space_group": "I4/mmm", "property": "shifts of the vibrations at Γ with pressure", "method": {"name": "harmonic modes at Γ, from force constants by perturbation theory in r²SCAN, in cells with 2% less and more volume, with the shape and atoms relaxed", "program": "The DFT code, with our own scripts for the modes and their slopes", "known_error": "In our only test on a metal, Sb, the slope was nearly twice the measured one, while in 14 insulators without moments, half of 62 measured slopes, all under 10 cm⁻¹ per GPa, were met within 0.4."}, "notes": ["A Grüneisen parameter is −d ln ν/d ln V, and a slope is that times the frequency over the bulk modulus, both at zero pressure and 0 K.", "In our tests, two codes' Grüneisen parameters differed by up to 0.15 for lines above 170 cm⁻¹, and mostly by up to 0.4 for those from 90 to 150, and none under 90 was compared. For a line near 90 cm⁻¹ that pressure softens fast, they were −5.9 and −4.4.", "In our tests on 20 non-magnetic metals in r²SCAN, 1.5 times the k-points along each axis changed the highest line's Grüneisen parameter by 3% or less in 18, and by 10 and 14% in the other two.", "The k-points can move a metal's low modes far: in our tests a denser mesh raised one by half in one metal, and made a large imaginary one real in another."], "caution": "Some of these results are doubtful; see the notes after them.", "values": {"highest_mode_slope_cm-1_per_GPa": 4.1, "highest_mode_gruneisen_parameter": 1.36, "least_gruneisen_parameter_of_modes_from_50_cm-1": -0.1, "modes": [{"frequency_cm-1": 98, "symmetry": "Eu", "allowed_in": "infrared", "gruneisen_parameter": 0.4, "slope_cm-1_per_GPa": 0.4, "kinetic_energy_and_motion": "Se 51%, Sc 38%"}, {"frequency_cm-1": 104, "symmetry": "Eg", "allowed_in": "Raman", "gruneisen_parameter": -0.1, "slope_cm-1_per_GPa": -0.1, "kinetic_energy_and_motion": "Se 58%, Sc 42%"}, {"frequency_cm-1": 107, "symmetry": "A2u", "allowed_in": "infrared", "gruneisen_parameter": 0.1, "slope_cm-1_per_GPa": 0.1, "kinetic_energy_and_motion": "Se 47%, Sc 44%"}, {"frequency_cm-1": 117, "symmetry": "Eu", "allowed_in": "infrared", "gruneisen_parameter": 0.3, "slope_cm-1_per_GPa": 0.3, "kinetic_energy_and_motion": "Sc 42%, Ge 31%, Se 27%"}, {"frequency_cm-1": 159, "symmetry": "A2u", "allowed_in": "infrared", "gruneisen_parameter": 2.7, "slope_cm-1_per_GPa": 5.1, "kinetic_energy_and_motion": "Se 63%, Ge 24%"}, {"frequency_cm-1": 166, "symmetry": "B1g", "allowed_in": "Raman", "gruneisen_parameter": 1.9, "slope_cm-1_per_GPa": 3.7, "kinetic_energy_and_motion": "Se 100%"}, {"frequency_cm-1": 172, "symmetry": "B2u", "allowed_in": "neither Raman nor infrared", "gruneisen_parameter": 2.49, "slope_cm-1_per_GPa": 5.0, "kinetic_energy_and_motion": "Sc 100%; stretches Sc–Se"}, {"frequency_cm-1": 200, "symmetry": "A1g", "allowed_in": "Raman", "gruneisen_parameter": 1.51, "slope_cm-1_per_GPa": 3.6, "kinetic_energy_and_motion": "Sc 100%"}, {"frequency_cm-1": 228, "symmetry": "A2u", "allowed_in": "infrared", "gruneisen_parameter": 2.62, "slope_cm-1_per_GPa": 7.1, "kinetic_energy_and_motion": "Sc 58%, Se 39%; stretches Sc–Se"}, {"frequency_cm-1": 230, "symmetry": "Eu", "allowed_in": "infrared", "gruneisen_parameter": 2.37, "slope_cm-1_per_GPa": 6.5, "kinetic_energy_and_motion": "Sc 62%, Se 37%; stretches Sc–Se"}, {"frequency_cm-1": 233, "symmetry": "Eg", "allowed_in": "Raman", "gruneisen_parameter": 2.28, "slope_cm-1_per_GPa": 6.3, "kinetic_energy_and_motion": "Sc 58%, Se 42%; stretches Sc–Se"}, {"frequency_cm-1": 237, "symmetry": "Eu", "allowed_in": "infrared", "gruneisen_parameter": 2.05, "slope_cm-1_per_GPa": 5.7, "kinetic_energy_and_motion": "Sc 62%, Se 28%; stretches Sc–Se"}, {"frequency_cm-1": 251, "symmetry": "Eu", "allowed_in": "infrared", "gruneisen_parameter": 1.65, "slope_cm-1_per_GPa": 4.9, "kinetic_energy_and_motion": "Sc 59%, Ge 33%; stretches Sc–Ge"}, {"frequency_cm-1": 258, "symmetry": "A2u", "allowed_in": "infrared", "gruneisen_parameter": 1.36, "slope_cm-1_per_GPa": 4.1, "kinetic_energy_and_motion": "Ge 49%, Sc 48%; stretches Sc–Ge"}], "bulk_modulus_GPa": 85, "percent_change_of_axes_for_1_percent_of_volume": {"a": 0.31, "c": 0.38}}, "structure": {"cell": {"a": 5.463, "c": 11.009}, "sites": [["Sc", "4c", 0, 0.5, 0], ["Sc", "4e", 0, 0, 0.2401], ["Ge", "2a", 0, 0, 0], ["Se", "2b", 0, 0, 0.5], ["Se", "4d", 0, 0.5, 0.25]], "relaxed_in": "r²SCAN", "starting_structure": "a calculated one from the Alexandria database"}, "ground_state": {"method": "r²SCAN", "program": "dft", "energy_above_hull_meV_per_atom": 0, "magnetic_order": "none"}, "notes_on_the_results": {"notes": ["If it's really a metal, free electrons largely hide the infrared lines.", "A separate calculation of its harmonic spectrum, by frozen waves, found no imaginary mode at its own wavevectors."]}, "run_times": {"this_property": ["r²SCAN relaxation in a fixed cell, 5 runs (8 atoms, 600 k-points): from 7 s (2 steps) to 18 s (3 steps) on 16 vCPUs, summing to 70 s.", "r²SCAN DFPT Γ-point phonons with their ground state, 3 runs (8 atoms, 600 k-points): 13 to 25 min each on 16 vCPUs (Intel Xeon), summing to 55 min.", "Together these used 15 vCPU-hours."]}}